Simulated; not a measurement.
{"formula": "TiMo2CoP4", "space_group": "P-3m1", "property": "optical response and colour of a metal", "method": {"name": "r²SCAN", "program": "dft", "known_error": "In our tests on 21 metals, its reflectance near 633 nm missed the measured one by 4 percentage points in the median, but by 19 to 28 in copper, TiN and AuAl₂, and in an earlier test by 38 in VN."}, "notes": ["The spectrum is that of independent particles, without local fields or spin–orbit coupling. The free electrons' damping isn't calculated, but taken as 0.1 eV. The transitions between bands are smeared by 0.1 eV, and their lifetimes, which would smooth peaks and dips, are left out.", "A reflectance is a flat surface's at normal incidence, and the colour is that of its mirror reflection in daylight. They and ε are means over polarisations. The film is free-standing and has that mean ε, and the sunlight is AM1.5G. The sphere is far smaller than the wavelength, and a value for a range is a mean over photon energy. The dip is the lowest clear local minimum from 390 to 750 nm, and its place is only rough.", "The lowest plasmon is taken as the first energy at which ε₁ rises through zero with an ε₂ under 2, or under 5 if that zero is sharp. The strongest peak of energy loss can lie far higher. Over 8 eV ε₁ often grazes zero, so the plasmon can be many eV wide, and another zero could have counted. Its energy hasn't been tested against measurement.", "The remaining notes are on the crystal's structure and ground state.", "r²SCAN puts the magnetic metals Cr, Fe and Co too low in energy beside many of their compounds, so one that has been made can seem unstable, most of all where that element is among its competing phases."], "values": {"unscreened_plasma_energy_of_free_electrons_eV": 3.73, "least_unscreened_plasma_energy_over_polarisations_eV": 3.64, "polarisation_of_plasmon_and_onset": "none, as they are those of the mean ε", "lowest_plasmon_eV": 21.48, "interband_onset_eV": null, "reflectance_percent": {"450 nm": 52, "550 nm": 48, "633 nm": 46, "650 nm": 46}, "permittivity_at_633_nm": {"ε1": 9.4, "ε2": 17}, "dip_in_reflectance": {"wavelength_nm": 650, "reflectance_percent": 46}, "interband_ε2": {"0.5 eV": 23, "0.75 eV": 29, "1 eV": 25, "1.25 eV": 25, "1.5 eV": 22, "2 eV": 18, "3 eV": 14, "5 eV": 11}, "colour_CIELAB": {"L*": 75, "a*": -1, "b*": -3, "C*": 3}, "sunlight_absorbed_by_an_opaque_piece_percent": 48, "daylight_through_a_10_nm_film_percent": 22, "width_of_hyperbolic_range_eV": 0.0, "absorption_of_a_small_sphere_in_water_um2_per_um3": {"400 to 700 nm": 12, "700 to 1350 nm": 5.2}, "mean_interband_ε2_from_800_to_2500_nm": 25}, "structure": {"cell": {"a": 3.278, "c": 11.986}, "sites": [["Ti", "1a", 0, 0, 0], ["Mo", "2c", 0, 0, 0.2691], ["Co", "1b", 0, 0, 0.5], ["P", "2d", "1/3", "2/3", 0.1363], ["P", "2d", "1/3", "2/3", 0.3992]], "relaxed_in": "r²SCAN", "starting_structure": "a calculated one from the Open Quantum Materials Database"}, "ground_state": {"method": "r²SCAN", "program": "dft", "energy_above_hull_meV_per_atom": 41, "magnetic_order": "none"}, "notes_on_the_results": {"notes": ["The free electrons' plasma energy is 3.73 eV (3.6 across c and 3.9 along c). The mean ε₁ first rises through zero at 0.65 eV, but with an ε₂ of 31 that is too damped to count as a plasmon. The lowest zero that is sharp, or has little loss, is the plasmon at 21.48 eV.", "Up to 8 eV, the mean ε₂ of the transitions between bands has local peaks of 20 at 2.5 eV and 14 at 5.9 eV. It is already over 1 at 0.3 eV, the lowest energy that is looked at, so no onset is given. A clear window, in which it stays under 1 just above the plasmon, is looked for only where the plasmon lies under 5 eV.", "At 633 nm, depending on the polarisation, it reflects 43% across c and 51% along c, a contrast of 8 points.", "The absorption of a small sphere of it in water has no strong, clear peak between 0.5 and 5 eV, but rises to 30 μm² per μm³ by 5 eV. The sphere's plasmon needs ε₁ near −3.5 and a small ε₂.", "From 5.86 eV to 6.27 eV, ε₁ is negative for one polarisation and positive for another, and that is the widest of several such stretches. But to count as hyperbolic it has to be larger in size than ε₂ in both, and no such range is 0.05 eV wide. Within that stretch it comes nearest at 6.04 eV, where ε is 2.1 + 14i across c and −2.2 + 14i along c."]}, "run_times": {"this_property": ["r²SCAN single point with independent-particle optics (8 atoms, 676 k-points, 95 bands, k·p interpolation between the k-points): 71 s on 4 vCPUs (AMD EPYC)."]}}